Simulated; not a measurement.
{"material": "Zr₂Pd on GaAs(001)", "family": "metallic compounds on III–V and II–VI semiconductors", "design": {"semiconductor": "GaAs", "face": "(001)", "contact": "Zr2Pd"}, "name": "Zr₂Pd on GaAs(001)", "semiconductor": "GaAs", "semiconductor_face": "(001)", "contact": "Zr2Pd", "contact_structure": "relaxed from COD 1522408", "contact_space_group": "I4/mmm", "spin": "none, so any magnetic order is left out", "terminating_element": null, "segregated_element": null, "method": "Periodic cells of alternating semiconductor and contact, each with two interfaces and its own orientation of the contact, which takes the strain. The learned potential PET-MAD chose each cell's endings and arrangement. Our DFT code then relaxed all but the semiconductor's middle in r²SCAN (PAW, 480 eV). A barrier joins r²SCAN's Fermi level to the bulk's HSE06 band edges through the electrostatic potential in that middle, with spin–orbit coupling in the valence edge. It and the interface energy are means of the cell's two interfaces. The interface energy is against the bulk semiconductor and the strained contact, whose strain energy is the learned potential's, at the chemical potentials given, which are in the middle of any range that is left free, and against the pure element for any added atoms. That with no reservoir has each cell at the potentials that favour it least, of those that the two crystals allow. A relaxation has settled once its forces are under 0.12 eV/Å and the next step promises under 0.03 eV, or once they are under 0.35 eV/Å and two steps have gained under 0.03 eV.", "check_against_measurements": {"summary": "This method failed its comparison with measurements on such contacts. Against 47 published barriers of cleanly laid contacts on III–V crystals, nearly all pure metals and two on an antimony-covered face, it was 0.30 eV off (root mean square), and 0.19 eV too low on average. The difference between two contacts on one crystal was 0.22 eV off, which is worse than the 0.17 eV of predicting none, though the difference between two semiconductors under one metal did beat that. These compounds, the ordered alloys and interface energies are unchecked. So these values are this method's, and aren't known to be a real contact's.", "properties": {}}, "notes": ["arsenic's chemical potential is against its layers as r²SCAN relaxed them, which lie much further apart than in grey arsenic", "every interface is clean and at 0 K; the search lets the outer 3 to 4 Å of each crystal mix, which for a reactive metal can take up most or all of the contact, as that may be only 11 Å thick", "the search is short and can miss the lowest arrangement, and the barriers have no image lowering or band bending", "the k-mesh is shifted to leave out the zone's centre, so states at a band's very edge aren't sampled; a negative barrier means that the Fermi level lies in the band, and its size is rough", "VASP supplied the band edges' small steps from the k-mesh to the true extrema, and the spin–orbit shift"], "caution": "Some of these results are doubtful; see the notes after them.", "electron_barrier_eV": 0.51, "hole_barrier_eV": 0.71, "hse06_band_gap_eV": 1.23, "interface_energy_J_per_m2": -0.66, "interface_energy_with_no_reservoir_J_per_m2": -0.06, "values_are": "means over the cells", "cells_without_a_result": 0, "barrier_standard_error_eV": 0.12, "barrier_standard_error_is": "from the difference between a cell's two interfaces", "chemical_potentials_against_the_elements_eV": {"Ga": -0.45, "As": -0.45, "Zr": -0.38, "Pd": -0.75}, "cells": [{"contact_face": "(101)", "contact_strains_percent": [6.4, -3.8], "area_angstrom2": 96.5, "formula": "As54Ga49Pd20Zr52", "electron_barrier_eV": 0.43, "hole_barrier_eV": 0.79, "interface_energy_J_per_m2": -0.7, "depth_of_the_deepest_atom_whose_bonding_differs_from_the_bulks_angstrom": 4.1, "k_mesh": [4, 2, 1], "largest_force_eV_per_angstrom": 0.118, "relaxation_settled": true, "thickest_mixed_layer_angstrom": 4.6, "contact_atoms": 72, "contact_atoms_over_3.6_angstrom_from_the_semiconductors": 22, "structure_from_the_learned_potential": {"lattice_angstrom": [[-8.019, 0.0, 0.0], [-4.01, -12.029, 0.0], [5.405, 4.937, 38.54]], "species": ["Zr", "Zr", "Zr", "Zr", "Zr", "Pd", "As", "Pd", "Pd", "As", "Zr", "Pd", "Zr", "As", "Zr", "Zr", "Zr", "Ga", "Zr", "As", "As", "Ga", "Zr", "As", "Ga", "Zr", "Pd", "Zr", "Ga", "Zr", "Zr", "Zr", "Ga", "As", "As", "Ga", "As", "As", "As", "As", "Ga", "Ga", "Ga", "Ga", "Ga", "Ga", "As", "As", "As", "As", "As", "As", "Ga", "Ga", "Ga", "Ga", "Ga", "Ga", "As", "As", "As", "As", "As", "As", "Ga", "Ga", "Ga", "Ga", "Ga", "Ga", "As", "As", "As", "As", "As", "As", "Ga", "Ga", "Ga", "Ga", "Ga", "Ga", "As", "As", "As", "As", "As", "As", "Ga", "Ga", "Ga", "Ga", "Ga", "Ga", "As", "As", "As", "As", "As", "As", "Ga", "Ga", "Ga", "Ga", "Ga", "Ga", "As", "As", "As", "As", "As", "As", "Ga", "Ga", "Ga", "Ga", "Zr", "Ga", "Zr", "Ga", "Ga", "As", "Zr", "Zr", "Zr", "Pd", "Zr", "As", "Zr", "Pd", "Zr", "Zr", "As", "As", "Zr", "As", "As", "Pd", "Pd", "Pd", "Zr", "Zr", "Zr", "Zr", "Zr", "Zr", "Zr", "Zr", "Zr", "Zr", "Pd", "Pd", "Pd", "Pd", "Pd", "Zr", "Zr", "Zr", "Zr", "Zr", "Zr", "Zr", "Zr", "Zr", "Zr", "Pd", "Pd", "Pd", "Pd", "Pd", "Zr", "Zr", "Zr", "Zr", "Zr"], "cartesian_positions_angstrom": [[-4.437, -9.277, -15.847], [-6.978, -6.982, -15.658], [-10.393, -11.87, -15.455], [-9.37, -4.529, -15.505], [-3.596, -1.774, -15.429], [-8.68, -1.902, -15.102], [-5.722, -11.373, -14.596], [-9.927, -9.274, -14.693], [-6.273, -4.489, -14.784], [-9.359, -6.829, -13.986], [-4.009, -6.094, -13.96], [-6.282, -8.878, -13.857], [-8.103, -11.073, -13.376], [-8.122, -3.626, -13.186], [-5.817, -1.99, -13.083], [-0.802, -0.971, -12.64], [-2.495, -3.917, -11.991], [-10.771, -11.142, -12.526], [-7.138, -6.357, -12.438], [-4.695, -7.915, -12.132], [-5.133, -4.476, -11.893], [-3.422, -1.27, -11.882], [-10.105, -8.41, -11.824], [-7.523, -9.109, -11.537], [-6.961, -1.028, -10.615], [-5.145, -10.229, -10.711], [-9.518, -6.014, -10.409], [-7.534, -3.827, -10.52], [-1.624, -1.83, -10.054], [-8.499, -11.286, -10.216], [-4.433, -6.332, -9.946], [-4.676, -2.693, -9.768], [-7.258, -6.669, -9.65], [-10.73, -9.99, -9.676], [-2.24, -4.115, -8.946], [-10.018, -7.793, -8.751], [-6.044, -11.925, -8.626], [-5.869, -8.414, -8.568], [-5.956, -0.799, -8.318], [-6.05, -4.568, -8.358], [-8.095, -8.06, -7.217], [-3.911, -7.913, -7.156], [-8.158, -4.077, -7.112], [-4.017, -12.044, -7.1], [-7.976, -11.947, -7.052], [-4.029, -3.986, -7.023], [-8.046, -6.08, -5.705], [-8.066, -2.041, -5.706], [-3.995, -5.998, -5.639], [-3.979, -1.956, -5.666], [-8.023, -9.969, -5.665], [-3.976, -9.983, -5.739], [-6.015, -10.024, -4.253], [-6.015, -6.015, -4.253], [-10.024, -10.024, -4.253], [-10.024, -6.015, -4.253], [-2.005, -2.005, -4.253], [-6.015, -2.005, -4.253], [-6.015, -8.019, -2.835], [-6.015, -4.01, -2.835], [-10.024, -8.019, -2.835], [-2.005, -4.01, -2.835], [-2.005, 0.0, -2.835], [-6.015, 0.0, -2.835], [-4.01, -12.029, -1.418], [-4.01, -8.019, -1.418], [-8.019, -12.029, -1.418], [-8.019, -8.019, -1.418], [-8.019, -4.01, -1.418], [-4.01, -4.01, -1.418], [-4.01, -10.024, 0.0], [-4.01, -6.015, 0.0], [-8.019, -10.024, 0.0], [-8.019, -6.015, 0.0], [-8.019, -2.005, 0.0], [-4.01, -2.005, 0.0], [-6.015, -2.005, 1.418], [-10.024, -10.024, 1.418], [-2.005, -2.005, 1.418], [-6.015, -10.024, 1.418], [-6.015, -6.015, 1.418], [-2.005, -6.015, 1.418], [-10.024, -12.029, 2.835], [-10.024, -8.019, 2.835], [-6.015, -12.029, 2.835], [-6.015, -8.019, 2.835], [-6.015, -4.01, 2.835], [-2.005, -4.01, 2.835], [-4.01, -4.01, 4.253], [-8.019, -12.029, 4.253], [-8.019, -4.01, 4.253], [-4.01, -12.029, 4.253], [-4.01, -8.019, 4.253], [-8.019, -8.019, 4.253], [-4.02, -2.016, 5.743], [-8.036, -10.06, 5.672], [-8.018, -2.036, 5.735], [-3.937, -10.014, 5.624], [-4.028, -5.995, 5.694], [-8.037, -5.984, 5.643], [-5.953, -9.998, 6.942], [-6.066, -5.929, 7.074], [-10.013, -6.0, 7.066], [-10.032, -10.061, 7.126], [-2.013, -2.113, 7.179], [-6.018, -2.046, 7.196], [-9.886, -8.008, 8.408], [-5.727, -11.963, 8.451], [-6.247, -8.003, 8.375], [-6.173, -0.009, 8.624], [-6.069, -4.041, 8.712], [-2.089, -4.137, 8.718], [-7.891, -11.816, 9.458], [-4.106, -7.734, 9.507], [-4.092, -5.194, 9.986], [-8.13, -4.44, 10.218], [-6.194, -9.771, 10.433], [-8.165, -0.238, 10.473], [-9.598, -7.284, 10.96], [-6.81, -7.055, 11.015], [-3.475, -9.621, 11.021], [-3.694, -1.768, 10.997], [-5.716, -3.277, 11.474], [-9.413, -11.587, 11.638], [-2.457, -4.053, 11.936], [-8.242, -2.203, 12.185], [-4.39, -6.842, 12.339], [-7.011, -11.048, 12.723], [-7.568, -5.147, 12.823], [-10.424, -8.948, 13.199], [-4.358, -11.181, 13.108], [-7.412, -8.447, 13.306], [-4.532, -4.339, 13.703], [-9.683, -6.548, 13.648], [-3.596, -1.53, 13.725], [-6.392, -1.187, 13.763], [-4.764, -8.713, 14.46], [-1.32, -3.574, 14.492], [-9.223, -11.007, 14.479], [-6.134, -6.277, 14.755], [-6.612, -10.825, 15.485], [-0.578, -1.178, 15.483], [-6.321, -3.483, 15.489], [-3.566, -6.225, 15.557], [-9.277, -8.561, 15.765], [-5.382, -0.792, 16.52], [-3.654, -10.38, 16.452], [-8.558, -5.636, 16.309], [-3.261, -3.243, 16.461], [-6.291, -8.114, 16.666], [-3.515, -7.91, 17.81], [-5.646, -5.528, 17.442], [-2.62, -0.79, 17.563], [-8.493, -10.43, 17.674], [-8.627, -3.086, 17.479], [-5.871, -10.282, 18.75], [-8.54, -7.742, 18.635], [-5.376, -3.073, 18.704], [-7.71, -0.642, 18.67], [-2.83, -5.384, 18.666], [-4.65, -0.278, 19.691], [-10.804, -9.802, 19.676], [-7.875, -4.876, 19.547], [-2.355, -2.651, 19.755], [-5.488, -7.334, 19.658], [-2.954, -7.343, 20.863], [-4.803, -4.976, 20.937], [-6.022, -12.162, 20.969], [-7.968, -9.888, 20.751], [-7.52, -2.393, 20.904], [-5.14, -9.598, 21.821], [-7.825, -7.23, 21.466], [-4.652, -2.373, 21.863], [-10.926, -11.905, 21.814], [-2.128, -5.001, 22.006]]}, "structure_relaxed_in_r2scan": {"lattice_angstrom": [[-8.019, 0.0, 0.0], [-4.01, -12.029, 0.0], [5.533, 4.843, 38.383]], "species": ["Zr", "Zr", "Zr", "Zr", "Zr", "Pd", "As", "Pd", "Pd", "As", "Zr", "Pd", "Zr", "As", "Zr", "Zr", "Zr", "Ga", "Zr", "As", "As", "Ga", "Zr", "As", "Ga", "Zr", "Pd", "Zr", "Ga", "Zr", "Zr", "Zr", "Ga", "As", "As", "Ga", "As", "As", "As", "As", "Ga", "Ga", "Ga", "Ga", "Ga", "Ga", "As", "As", "As", "As", "As", "As", "Ga", "Ga", "Ga", "Ga", "Ga", "Ga", "As", "As", "As", "As", "As", "As", "Ga", "Ga", "Ga", "Ga", "Ga", "Ga", "As", "As", "As", "As", "As", "As", "Ga", "Ga", "Ga", "Ga", "Ga", "Ga", "As", "As", "As", "As", "As", "As", "Ga", "Ga", "Ga", "Ga", "Ga", "Ga", "As", "As", "As", "As", "As", "As", "Ga", "Ga", "Ga", "Ga", "Ga", "Ga", "As", "As", "As", "As", "As", "As", "Ga", "Ga", "Ga", "Ga", "Zr", "Ga", "Zr", "Ga", "Ga", "As", "Zr", "Zr", "Zr", "Pd", "Zr", "As", "Zr", "Pd", "Zr", "Zr", "As", "As", "Zr", "As", "As", "Pd", "Pd", "Pd", "Zr", "Zr", "Zr", "Zr", "Zr", "Zr", "Zr", "Zr", "Zr", "Zr", "Pd", "Pd", "Pd", "Pd", "Pd", "Zr", "Zr", "Zr", "Zr", "Zr", "Zr", "Zr", "Zr", "Zr", "Zr", "Pd", "Pd", "Pd", "Pd", "Pd", "Zr", "Zr", "Zr", "Zr", "Zr"], "cartesian_positions_angstrom": [[-4.602, -9.1, -16.007], [-7.134, -6.839, -15.568], [-10.649, -11.759, -15.353], [-9.516, -4.443, -15.483], [-3.868, -2.104, -15.266], [-8.893, -1.83, -15.087], [-5.338, -11.144, -14.412], [-9.941, -9.234, -14.678], [-6.171, -4.385, -14.506], [-9.474, -6.73, -13.93], [-4.107, -6.118, -13.959], [-6.249, -8.743, -13.854], [-7.974, -11.123, -13.539], [-8.208, -3.636, -13.136], [-6.004, -1.839, -13.016], [-0.864, -0.996, -12.563], [-2.526, -4.103, -11.963], [-10.755, -11.085, -12.509], [-7.211, -6.409, -12.363], [-4.703, -7.866, -12.076], [-5.265, -4.466, -11.921], [-3.5, -1.433, -12.072], [-10.105, -8.374, -11.792], [-7.551, -9.24, -11.577], [-7.038, -0.914, -10.532], [-5.074, -10.127, -10.69], [-9.614, -6.065, -10.328], [-7.654, -3.784, -10.464], [-1.877, -1.806, -10.048], [-8.375, -11.494, -10.312], [-4.505, -6.321, -9.891], [-4.794, -2.724, -9.853], [-7.345, -6.65, -9.61], [-10.606, -10.108, -9.713], [-2.293, -4.071, -8.953], [-10.091, -7.888, -8.706], [-5.996, -11.852, -8.611], [-5.902, -8.392, -8.515], [-5.881, -0.852, -8.244], [-6.104, -4.59, -8.331], [-8.129, -8.068, -7.219], [-3.946, -7.914, -7.114], [-8.216, -4.059, -7.142], [-3.965, -12.054, -7.112], [-7.93, -11.94, -7.051], [-4.051, -3.946, -7.04], [-8.058, -6.069, -5.706], [-8.055, -2.039, -5.695], [-4.0, -5.968, -5.637], [-3.971, -1.946, -5.645], [-8.023, -9.972, -5.653], [-3.981, -9.991, -5.721], [-6.015, -10.024, -4.253], [-6.015, -6.015, -4.253], [-10.024, -10.024, -4.253], [-10.024, -6.015, -4.253], [-2.005, -2.005, -4.253], [-6.015, -2.005, -4.253], [-6.015, -8.019, -2.835], [-6.015, -4.01, -2.835], [-10.024, -8.019, -2.835], [-2.005, -4.01, -2.835], [-2.005, 0.0, -2.835], [-6.015, 0.0, -2.835], [-4.01, -12.029, -1.418], [-4.01, -8.019, -1.418], [-8.019, -12.029, -1.418], [-8.019, -8.019, -1.418], [-8.019, -4.01, -1.418], [-4.01, -4.01, -1.418], [-4.01, -10.024, 0.0], [-4.01, -6.015, 0.0], [-8.019, -10.024, 0.0], [-8.019, -6.015, 0.0], [-8.019, -2.005, 0.0], [-4.01, -2.005, 0.0], [-6.015, -2.005, 1.418], [-10.024, -10.024, 1.418], [-2.005, -2.005, 1.418], [-6.015, -10.024, 1.418], [-6.015, -6.015, 1.418], [-2.005, -6.015, 1.418], [-10.024, -12.029, 2.835], [-10.024, -8.019, 2.835], [-6.015, -12.029, 2.835], [-6.015, -8.019, 2.835], [-6.015, -4.01, 2.835], [-2.005, -4.01, 2.835], [-4.01, -4.01, 4.253], [-8.019, -12.029, 4.253], [-8.019, -4.01, 4.253], [-4.01, -12.029, 4.253], [-4.01, -8.019, 4.253], [-8.019, -8.019, 4.253], [-4.002, -2.011, 5.722], [-8.044, -10.048, 5.667], [-8.025, -2.033, 5.712], [-3.971, -10.012, 5.629], [-4.024, -5.996, 5.681], [-8.046, -5.988, 5.634], [-5.982, -10.036, 6.986], [-6.068, -5.912, 7.059], [-10.017, -5.988, 7.084], [-10.049, -10.071, 7.112], [-2.006, -2.136, 7.192], [-6.014, -2.042, 7.163], [-9.857, -8.018, 8.368], [-5.679, -12.007, 8.455], [-6.182, -7.981, 8.401], [-6.121, -0.017, 8.576], [-6.062, -4.027, 8.67], [-2.078, -4.134, 8.726], [-7.864, -11.879, 9.442], [-4.028, -7.699, 9.541], [-4.172, -5.134, 9.99], [-8.043, -4.46, 10.203], [-6.227, -9.804, 10.393], [-8.019, -0.262, 10.45], [-9.485, -7.602, 10.974], [-6.716, -6.975, 10.931], [-3.473, -9.638, 11.04], [-3.687, -1.806, 10.986], [-5.724, -3.226, 11.662], [-9.287, -11.362, 11.665], [-2.376, -4.057, 11.827], [-8.254, -2.248, 12.07], [-4.321, -6.805, 12.329], [-6.85, -11.114, 12.68], [-7.579, -5.222, 12.857], [-10.393, -9.001, 13.285], [-4.236, -11.24, 13.122], [-7.28, -8.489, 13.164], [-4.339, -4.36, 13.776], [-9.716, -6.562, 13.566], [-3.514, -1.574, 13.74], [-6.309, -1.227, 13.724], [-4.797, -8.736, 14.424], [-1.258, -3.529, 14.484], [-9.091, -11.018, 14.479], [-6.123, -6.262, 14.788], [-6.47, -10.856, 15.461], [-0.494, -1.197, 15.525], [-6.273, -3.501, 15.474], [-3.455, -6.487, 15.61], [-9.093, -8.542, 15.678], [-5.325, -0.816, 16.448], [-3.468, -10.228, 16.414], [-8.487, -5.581, 16.304], [-3.254, -3.375, 16.412], [-6.256, -8.087, 16.702], [-3.709, -7.927, 17.989], [-5.472, -5.557, 17.522], [-2.737, -0.892, 17.432], [-8.414, -10.474, 17.5], [-8.69, -3.061, 17.531], [-5.821, -10.318, 18.693], [-8.644, -7.84, 18.547], [-5.5, -3.035, 18.674], [-7.663, -0.542, 18.554], [-2.786, -5.473, 18.651], [-4.622, -0.215, 19.552], [-10.797, -9.73, 19.761], [-7.857, -5.001, 19.424], [-2.482, -2.665, 19.604], [-5.708, -7.406, 19.781], [-3.149, -7.376, 21.176], [-4.764, -4.963, 20.725], [-6.108, -12.239, 20.797], [-7.884, -9.869, 20.629], [-8.015, -2.42, 20.612], [-5.181, -9.793, 21.822], [-8.344, -7.283, 21.465], [-4.682, -2.394, 21.746], [-10.915, -12.11, 21.648], [-2.179, -4.842, 21.807]]}}, {"contact_face": "(001)", "contact_strains_percent": [-4.9, -4.9], "area_angstrom2": 80.4, "formula": "As44Ga40Pd16Zr44", "electron_barrier_eV": 0.59, "hole_barrier_eV": 0.63, "interface_energy_J_per_m2": -0.62, "rough_electron_barriers_at_the_semiconductors_upper_and_lower_faces_from_the_field_in_its_middle_eV": [0.36, 0.82], "k_mesh": [4, 4, 1], "largest_force_eV_per_angstrom": 0.094, "relaxation_settled": true, "thickest_mixed_layer_angstrom": 2.6, "contact_atoms": 60, "contact_atoms_over_3.6_angstrom_from_the_semiconductors": 29, "structure_from_the_learned_potential": {"lattice_angstrom": [[4.01, 8.019, 0.0], [-8.019, 4.01, 0.0], [-0.879, -0.212, 38.032]], "species": ["Zr", "Zr", "Zr", "Zr", "Zr", "Zr", "Zr", "Zr", "Ga", "As", "As", "As", "Zr", "Zr", "Zr", "As", "Zr", "Ga", "Zr", "Ga", "Ga", "Ga", "As", "As", "As", "As", "As", "Ga", "Ga", "Ga", "Ga", "Ga", "As", "As", "As", "As", "As", "Ga", "Ga", "Ga", "Ga", "Ga", "As", "As", "As", "As", "As", "Ga", "Ga", "Ga", "Ga", "Ga", "As", "As", "As", "As", "As", "Ga", "Ga", "Ga", "Ga", "Ga", "As", "As", "As", "As", "As", "Ga", "Ga", "Ga", "Ga", "Ga", "As", "As", "As", "As", "As", "Ga", "Ga", "Ga", "Ga", "Ga", "As", "As", "As", "As", "As", "Ga", "Ga", "Ga", "Zr", "Zr", "Ga", "Zr", "As", "Zr", "Zr", "Ga", "Zr", "Zr", "As", "As", "As", "As", "Zr", "Zr", "Zr", "Zr", "Zr", "Zr", "Zr", "Zr", "Pd", "Pd", "Pd", "Pd", "Pd", "Pd", "Pd", "Pd", "Zr", "Zr", "Zr", "Zr", "Zr", "Zr", "Zr", "Zr", "Zr", "Zr", "Zr", "Zr", "Zr", "Zr", "Zr", "Zr", "Pd", "Pd", "Pd", "Pd", "Pd", "Pd", "Pd", "Pd"], "cartesian_positions_angstrom": [[0.978, 3.156, -14.403], [-0.987, 9.102, -14.318], [-6.042, 3.847, -14.012], [-2.122, 2.188, -14.031], [2.709, 7.174, -14.117], [-0.044, 6.111, -14.009], [-4.026, 8.301, -13.772], [-2.952, 5.157, -13.558], [-5.382, 6.048, -12.575], [-1.717, 7.51, -12.378], [-0.731, 3.946, -12.349], [-4.149, 2.681, -12.214], [0.037, 1.28, -12.008], [1.018, 8.116, -11.585], [1.799, 4.494, -11.509], [-4.457, 10.612, -11.656], [-2.172, 9.679, -10.736], [-3.794, 6.888, -10.889], [-1.298, 5.854, -10.378], [-1.475, 2.022, -9.853], [-6.512, 6.04, -9.806], [1.4, 6.214, -9.475], [-6.014, 3.85, -8.756], [-1.886, 7.963, -8.619], [-2.013, 4.015, -8.557], [-5.991, 8.057, -8.462], [1.96, 8.171, -8.29], [-4.07, 3.996, -7.188], [-7.891, 3.951, -7.13], [-3.869, 7.999, -7.141], [-0.053, 4.007, -7.056], [-0.079, 8.085, -6.969], [-4.029, 2.075, -5.637], [-4.013, 5.995, -5.718], [-3.99, 9.988, -5.687], [0.02, 1.966, -5.687], [-0.011, 6.019, -5.645], [2.005, 6.015, -4.253], [-2.005, 2.005, -4.253], [-2.005, 6.015, -4.253], [-2.005, 10.024, -4.253], [-6.015, 6.015, -4.253], [2.005, 8.019, -2.835], [-2.005, 4.01, -2.835], [-2.005, 8.019, -2.835], [-6.015, 4.01, -2.835], [2.005, 4.01, -2.835], [-4.01, 8.019, -1.418], [4.01, 8.019, -1.418], [0.0, 4.01, -1.418], [0.0, 8.019, -1.418], [-4.01, 4.01, -1.418], [-4.01, 10.024, 0.0], [0.0, 2.005, 0.0], [0.0, 6.015, 0.0], [-4.01, 2.005, 0.0], [-4.01, 6.015, 0.0], [-2.005, 6.015, 1.418], [-2.005, 10.024, 1.418], [-6.015, 6.015, 1.418], [2.005, 6.015, 1.418], [-2.005, 2.005, 1.418], [-2.005, 8.019, 2.835], [-6.015, 4.01, 2.835], [2.005, 4.01, 2.835], [2.005, 8.019, 2.835], [-2.005, 4.01, 2.835], [0.0, 4.01, 4.253], [0.0, 8.019, 4.253], [-4.01, 4.01, 4.253], [-4.01, 8.019, 4.253], [0.0, 0.0, 4.253], [0.012, 6.025, 5.713], [-4.103, 1.973, 5.662], [-3.977, 6.042, 5.694], [-3.928, 10.008, 5.695], [0.004, 2.008, 5.66], [-2.065, 1.962, 6.934], [2.084, 6.045, 7.034], [-6.01, 6.009, 7.06], [-1.986, 6.086, 7.178], [-1.998, 9.869, 7.254], [-2.39, 3.92, 8.385], [-5.952, 4.0, 8.498], [-5.81, 8.067, 8.533], [1.934, 8.077, 8.461], [-2.046, 7.893, 8.945], [-0.156, 4.166, 9.183], [-0.058, 0.195, 9.784], [0.149, 7.041, 9.877], [-5.961, 5.98, 10.367], [-2.417, 5.489, 10.773], [-4.427, 3.267, 10.798], [-1.567, 2.364, 10.891], [-4.101, 9.954, 11.089], [1.332, 4.725, 11.304], [-1.582, 8.8, 11.764], [-4.223, 7.529, 11.971], [1.824, 7.42, 12.099], [-6.955, 3.998, 12.4], [-0.712, 6.281, 12.706], [0.318, 2.705, 12.759], [-4.304, 5.017, 12.786], [-3.222, 1.729, 12.922], [-1.963, 4.005, 13.973], [-4.099, 9.79, 14.004], [-2.874, 6.943, 14.368], [-1.028, 0.98, 14.452], [0.987, 5.022, 14.503], [-5.033, 2.911, 14.506], [-5.899, 6.121, 14.63], [-0.022, 7.947, 14.758], [-2.152, 9.034, 16.276], [-1.033, 5.822, 16.365], [2.165, 6.889, 16.267], [-4.91, 8.102, 16.256], [-3.856, 4.923, 16.265], [-2.921, 2.125, 16.283], [-0.09, 3.011, 16.28], [-7.084, 3.873, 16.063], [0.024, 7.995, 18.11], [1.046, 4.952, 18.126], [-3.973, 10.006, 18.189], [-3.002, 6.987, 18.079], [-1.984, 3.946, 18.164], [-0.948, 0.934, 18.053], [-6.008, 5.939, 18.026], [-5.025, 2.975, 18.093], [-1.999, 9.004, 20.307], [-1.011, 5.975, 20.272], [2.056, 6.995, 20.263], [-5.02, 7.886, 20.342], [-4.019, 4.986, 20.254], [-2.941, 1.967, 20.304], [0.042, 2.901, 20.267], [-6.959, 4.001, 20.401], [-4.128, 9.898, 22.128], [-3.037, 6.898, 22.158], [0.059, 7.963, 21.957], [1.001, 5.022, 21.991], [-5.721, 5.822, 22.466], [-4.834, 3.065, 22.147], [-2.036, 4.053, 22.083], [-0.981, 0.815, 22.255]]}, "structure_relaxed_in_r2scan": {"lattice_angstrom": [[4.01, 8.019, 0.0], [-8.019, 4.01, 0.0], [-0.922, -0.206, 38.042]], "species": ["Zr", "Zr", "Zr", "Zr", "Zr", "Zr", "Zr", "Zr", "Ga", "As", "As", "As", "Zr", "Zr", "Zr", "As", "Zr", "Ga", "Zr", "Ga", "Ga", "Ga", "As", "As", "As", "As", "As", "Ga", "Ga", "Ga", "Ga", "Ga", "As", "As", "As", "As", "As", "Ga", "Ga", "Ga", "Ga", "Ga", "As", "As", "As", "As", "As", "Ga", "Ga", "Ga", "Ga", "Ga", "As", "As", "As", "As", "As", "Ga", "Ga", "Ga", "Ga", "Ga", "As", "As", "As", "As", "As", "Ga", "Ga", "Ga", "Ga", "Ga", "As", "As", "As", "As", "As", "Ga", "Ga", "Ga", "Ga", "Ga", "As", "As", "As", "As", "As", "Ga", "Ga", "Ga", "Zr", "Zr", "Ga", "Zr", "As", "Zr", "Zr", "Ga", "Zr", "Zr", "As", "As", "As", "As", "Zr", "Zr", "Zr", "Zr", "Zr", "Zr", "Zr", "Zr", "Pd", "Pd", "Pd", "Pd", "Pd", "Pd", "Pd", "Pd", "Zr", "Zr", "Zr", "Zr", "Zr", "Zr", "Zr", "Zr", "Zr", "Zr", "Zr", "Zr", "Zr", "Zr", "Zr", "Zr", "Pd", "Pd", "Pd", "Pd", "Pd", "Pd", "Pd", "Pd"], "cartesian_positions_angstrom": [[0.95, 3.21, -14.427], [-1.009, 9.07, -14.368], [-6.022, 3.875, -14.04], [-2.188, 2.22, -14.04], [2.699, 7.147, -14.048], [-0.064, 6.117, -13.963], [-4.068, 8.262, -13.742], [-2.982, 5.183, -13.555], [-5.439, 6.056, -12.522], [-1.751, 7.521, -12.382], [-0.798, 3.942, -12.334], [-4.222, 2.677, -12.232], [-0.02, 1.248, -12.071], [0.951, 8.101, -11.597], [1.71, 4.521, -11.502], [-4.552, 10.615, -11.521], [-2.2, 9.665, -10.717], [-3.81, 6.866, -10.901], [-1.358, 5.861, -10.342], [-1.44, 1.989, -9.846], [-6.524, 5.986, -9.844], [1.357, 6.235, -9.433], [-6.008, 3.835, -8.736], [-1.86, 7.972, -8.579], [-1.997, 3.973, -8.543], [-6.0, 8.041, -8.495], [1.967, 8.177, -8.26], [-4.061, 3.998, -7.193], [-7.887, 3.948, -7.115], [-3.884, 7.998, -7.165], [-0.031, 4.016, -7.055], [-0.076, 8.107, -6.945], [-4.024, 2.095, -5.618], [-4.01, 5.997, -5.719], [-3.992, 9.981, -5.682], [0.022, 1.973, -5.677], [-0.008, 6.027, -5.636], [2.005, 6.015, -4.253], [-2.005, 2.005, -4.253], [-2.005, 6.015, -4.253], [-2.005, 10.024, -4.253], [-6.015, 6.015, -4.253], [2.005, 8.019, -2.835], [-2.005, 4.01, -2.835], [-2.005, 8.019, -2.835], [-6.015, 4.01, -2.835], [2.005, 4.01, -2.835], [-4.01, 8.019, -1.418], [4.01, 8.019, -1.418], [0.0, 4.01, -1.418], [0.0, 8.019, -1.418], [-4.01, 4.01, -1.418], [-4.01, 10.024, 0.0], [0.0, 2.005, 0.0], [0.0, 6.015, 0.0], [-4.01, 2.005, 0.0], [-4.01, 6.015, 0.0], [-2.005, 6.015, 1.418], [-2.005, 10.024, 1.418], [-6.015, 6.015, 1.418], [2.005, 6.015, 1.418], [-2.005, 2.005, 1.418], [-2.005, 8.019, 2.835], [-6.015, 4.01, 2.835], [2.005, 4.01, 2.835], [2.005, 8.019, 2.835], [-2.005, 4.01, 2.835], [0.0, 4.01, 4.253], [0.0, 8.019, 4.253], [-4.01, 4.01, 4.253], [-4.01, 8.019, 4.253], [0.0, 0.0, 4.253], [0.012, 6.016, 5.68], [-4.082, 1.984, 5.656], [-3.966, 6.035, 5.681], [-3.893, 9.998, 5.677], [0.036, 2.01, 5.656], [-2.035, 1.956, 6.926], [2.094, 5.971, 6.972], [-5.976, 5.993, 7.073], [-1.969, 6.067, 7.17], [-1.965, 9.856, 7.264], [-2.374, 3.926, 8.371], [-5.941, 3.994, 8.549], [-5.805, 8.042, 8.52], [1.994, 8.004, 8.335], [-1.994, 7.887, 8.916], [-0.16, 4.259, 9.215], [-0.115, 0.176, 9.803], [0.262, 7.31, 9.93], [-6.044, 6.017, 10.386], [-2.408, 5.488, 10.771], [-4.468, 3.273, 10.774], [-1.632, 2.35, 10.861], [-4.122, 9.974, 11.15], [1.345, 4.773, 11.282], [-1.582, 8.813, 11.792], [-4.245, 7.536, 12.018], [1.82, 7.362, 12.314], [-6.97, 4.013, 12.429], [-0.725, 6.266, 12.741], [0.268, 2.758, 12.748], [-4.308, 4.997, 12.752], [-3.236, 1.728, 12.972], [-2.019, 4.0, 14.047], [-4.035, 9.788, 14.072], [-2.894, 6.884, 14.38], [-1.01, 1.094, 14.518], [0.91, 4.968, 14.553], [-5.007, 2.954, 14.539], [-5.897, 6.153, 14.623], [-0.064, 7.921, 14.858], [-2.16, 9.075, 16.272], [-1.133, 5.805, 16.395], [2.264, 6.901, 16.058], [-4.926, 8.112, 16.302], [-3.949, 4.929, 16.336], [-2.99, 2.117, 16.38], [-0.151, 3.046, 16.406], [-7.053, 3.924, 16.065], [-0.02, 8.018, 18.188], [1.021, 5.055, 18.146], [-4.009, 10.042, 18.224], [-3.018, 7.048, 18.102], [-2.047, 3.985, 18.205], [-0.999, 0.911, 18.061], [-6.05, 5.986, 18.033], [-5.09, 2.979, 18.201], [-2.042, 9.008, 20.372], [-1.056, 6.001, 20.333], [2.037, 7.038, 20.321], [-5.061, 7.917, 20.347], [-4.085, 5.042, 20.255], [-2.963, 1.989, 20.332], [-0.002, 2.941, 20.226], [-7.033, 4.083, 20.409], [-4.157, 9.914, 22.159], [-3.148, 6.839, 22.25], [0.066, 7.995, 21.995], [0.969, 5.045, 21.985], [-5.822, 5.87, 22.504], [-4.905, 3.109, 22.109], [-2.141, 4.066, 22.12], [-1.025, 0.8, 22.446]]}}], "notes_on_the_results": {"notes": ["in cells 1 and 2 the two interfaces together are rich in the semiconductor's anions, as the search could choose among a face's endings and add atoms; a real contact with fewer to draw on could have another barrier", "in all of its cells the two crystals have mixed, so the interface isn't abrupt: the barrier there is that of the mixed layer found, and not of the contact's own crystal and face, and the interface energy includes the heat of that reaction, as far as this thin cell and short search let it go", "the search could add or remove atoms at the chemical potentials given, as if from a reservoir, and the interface energy includes what that gained; had the two crystals been their only source, with pure elements left over, the same cells would give −0.06 J/m², or less if those elements reacted in turn", "the calculated gap is 0.2 to 0.4 eV narrower than the measured one"]}, "run_times": ["structure search with the learned potential PET-MAD, 2 runs (144 to 175 atoms): 946 to 1,129 s each on 16 vCPUs (AMD EPYC).", "r²SCAN relaxation in our DFT code (175 atoms): 343 s on 60 vCPUs (AMD EPYC).", "r²SCAN single point in our DFT code (175 atoms): 367 s on 60 vCPUs (AMD EPYC).", "r²SCAN relaxation in our DFT code (144 atoms): 355 s on 16 vCPUs (AMD EPYC).", "r²SCAN single point in our DFT code (144 atoms): 147 s on 60 vCPUs (AMD EPYC)."]}